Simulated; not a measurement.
{"formula": "K3Pb2CeSe6", "space_group": "C2/m", "property": "plasma frequency and Fermi velocity", "method": {"name": "r²SCAN+rVV10", "program": "The DFT code and BoltzTraP2 26.3.1", "known_error": "In our tests on 28 metals, its plasma frequencies missed the measured ones by 13% in the median and were mostly too high, most of all in the magnets Fe and FeSn, at 1.7 and 2.6 times the measured."}, "notes": ["BoltzTraP2 interpolated the bands from 1161 irreducible k-points. The sums over the Fermi surface are at 300 K, without spin–orbit coupling. The plasma frequency is Drude's, unscreened. All electrons are taken to have one mean free path λ, which isn't calculated. Correlations that make electrons heavier are left out.", "Where Ce's 4f states lie at the Fermi level, their correlation can make the real velocity and plasma frequency far lower.", "The remaining notes are on the crystal's structure and ground state.", "r²SCAN leaves the 4f electron of trivalent Ce at the Fermi level, which can make an insulator a metal. A partly filled 4f shell has several states in r²SCAN, and a calculation can end in one that is up to 0.1 eV per atom above the lowest."], "caution": "Some of these results are doubtful; see the notes after them.", "structure": {"cell": {"a": 7.464, "b": 12.894, "c": 7.964, "beta": 108.1}, "sites": [["K", "2a", 0, 0, 0], ["K", "4g", 0, 0.327, 0], ["Pb", "4h", 0, 0.1656, 0.5], ["Ce", "2d", 0, 0.5, 0.5], ["Se", "4i", 0.2548, 0, 0.7156], ["Se", "8j", 0.2299, 0.3408, 0.7132]], "relaxed_in": "r²SCAN+rVV10", "starting_structure": "a calculated one from the Alexandria database"}, "values": {"plasma_frequency_eV": 1.56, "rms_fermi_velocity_1e5_m_per_s": 2.14, "resistivity_times_mean_free_path_1e-16_ohm_m2": 46.2, "lowest_plasma_frequency_eV": 0.16, "highest_plasma_frequency_eV": 1.91, "resistivity_times_mean_free_path_along_best_axis_1e-16_ohm_m2": 30.8, "resistivity_times_mean_free_path_along_worst_axis_1e-16_ohm_m2": null}, "ground_state": {"method": "r²SCAN+rVV10", "program": "dft", "energy_above_hull_meV_per_atom": 29, "magnetic_order": "none"}, "notes_on_the_results": {"notes": ["The plasma frequency is 1.91 eV along b, 1.91 along a and 0.16 normal to the ab plane, with a root mean square of 1.56. On their own k-mesh, these sums have 0.61 states per eV and atom at the Fermi level.", "The resistivity times λ is 30.8 × 10⁻¹⁶ Ω m² along a, 31.0 along b and 3500 normal to the ab plane, with a harmonic mean of 46.2. A product of over 999 isn't given as a value, since it is only rough, and the k-mesh's noise can make it far too low.", "A plasma frequency under 0.2 eV may be mostly the k-mesh's noise.", "The remaining notes are on the crystal's structure and ground state.", "The ground state's Fermi level lies about 0.2 eV below a gap of about 0.7 eV, with 1 hole between them for every 12 atoms."]}, "run_times": {"this_property": ["r²SCAN+rVV10 single point with band energies, 7 runs (12 atoms, 135 k-points): from 23 s (bands at 320 k-points) to 1.9 min (bands at 1,161 k-points) on 16 vCPUs, summing to 5.1 min.", "BoltzTraP2, band interpolation and Boltzmann transport, 4 runs (12 atoms, 2 bands): from 2 s (185 irreducible k-points) to 6 s (1,161 irreducible k-points) on 4 vCPUs, summing to 13 s.", "Together these used 82 vCPU-minutes."]}}